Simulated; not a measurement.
{"material": "MoPt₂Si₃ on α-Ga₂O₃(11-20)", "family": "contacts to zinc oxide and gallium oxide", "design": {"semiconductor": "alpha-Ga2O3", "face": "(11-20)", "contact": "MoPt2Si3"}, "name": "MoPt₂Si₃ on α-Ga₂O₃(11-20)", "semiconductor": "alpha-Ga2O3", "semiconductor_face": "(11-20)", "contact": "MoPt2Si3", "contact_structure": "relaxed from COD 1563776", "contact_space_group": "Pmc2_1", "spin": "none, so any magnetic order is left out", "terminating_element": null, "segregated_element": null, "method": "Periodic cells of alternating semiconductor and contact, each with two interfaces and its own orientation of the contact, which takes the strain. The learned potential PET-MAD chose each cell's endings and arrangement. Our DFT code then relaxed all but the semiconductor's middle in r²SCAN (PAW, 480 eV). A barrier joins r²SCAN's Fermi level to the bulk's HSE06 band edges through the electrostatic potential in that middle, with spin–orbit coupling in the valence edge. It and the interface energy are means of the cell's two interfaces. The interface energy is against the bulk semiconductor and the strained contact, whose strain energy is the learned potential's, at the chemical potentials given, which are in the middle of any range that is left free, and against the pure element for any added atoms. That with no reservoir has each cell at the potentials that favour it least, of those that the two crystals allow. A relaxation has settled once its forces are under 0.12 eV/Å and the next step promises under 0.03 eV, or once they are under 0.35 eV/Å and two steps have gained under 0.03 eV.", "check_against_measurements": {"summary": "This method failed its comparison with measurements on such contacts. Against published electron barriers of 28 contacts on ZnO and β-Ga₂O₃, it was 0.57 eV off (root mean square), and 0.28 eV too low on average. The difference between two contacts was 0.75 eV off, which is worse than the 0.25 eV of predicting none, as it makes barriers vary with the metal far more than measured ones do. Compounds and interface energies are unchecked. That comparison came before the search was made to favour stoichiometric faces, and a rerun of most of its cases was still worse than predicting none. The calculated gaps of ZnO and β-Ga₂O₃ are only 2.50 and 4.19 eV, against a measured 3.35 (as quoted in Allen's thesis, University of Canterbury, 2008) and 4.88 (as quoted by Mock et al., Physical Review B 96, 245205, 2017), so hole barriers are probably too low. So these values are this method's, and aren't known to be a real contact's.", "properties": {}}, "notes": ["every interface is clean and at 0 K; the search lets the outer 3 to 4 Å of each crystal mix, which for a reactive metal can take up most or all of the contact, as that may be only 11 Å thick", "the search is short and can miss the lowest arrangement, and the barriers have no image lowering or band bending", "the k-mesh is shifted to leave out the zone's centre, so states at a band's very edge aren't sampled; a negative barrier means that the Fermi level lies in the band, and its size is rough", "VASP supplied the band edges' small steps from the k-mesh to the true extrema, and the spin–orbit shift", "in choosing the cells, any more or less O than a stoichiometric face has was priced at whichever end of the semiconductor's range of chemical potentials favours it least"], "caution": "Some of these results are doubtful; see the notes after them.", "electron_barrier_eV": 0.33, "hole_barrier_eV": 4.3, "hse06_band_gap_eV": 4.62, "interface_energy_J_per_m2": -0.97, "interface_energy_with_no_reservoir_J_per_m2": 1.17, "values_are": "means over the cells", "cells_without_a_result": 0, "barrier_standard_error_eV": 0.43, "barrier_standard_error_is": "from the difference between a cell's two interfaces", "chemical_potentials_against_the_elements_eV": {"Ga": -2.59, "O": -1.72, "Mo": -1.29, "Pt": -0.65, "Si": -0.43}, "cells": [{"contact_face": "(010)", "contact_strains_percent": [6.6, -5.4], "area_angstrom2": 38.7, "formula": "Ga33Mo4O54Pt12Si18", "electron_barrier_eV": 0.33, "hole_barrier_eV": 4.3, "interface_energy_J_per_m2": -0.97, "rough_electron_barriers_at_the_semiconductors_upper_and_lower_faces_from_the_field_in_its_middle_eV": [0.75, -0.1], "k_mesh": [6, 4, 1], "largest_force_eV_per_angstrom": 0.092, "relaxation_settled": true, "thickest_mixed_layer_angstrom": 0.9, "contact_atoms": 34, "contact_atoms_over_3.6_angstrom_from_the_semiconductors": 19, "structure_from_the_learned_potential": {"lattice_angstrom": [[5.325, 0.0, 0.0], [0.659, 7.264, 0.0], [-0.226, -3.113, 35.591]], "species": ["Si", "Si", "Pt", "Pt", "Pt", "Pt", "Si", "Si", "Si", "Si", "O", "O", "O", "O", "O", "O", "Ga", "Ga", "Ga", "Ga", "O", "O", "O", "O", "O", "O", "Ga", "Ga", "Ga", "Ga", "O", "O", "O", "O", "O", "O", "Ga", "Ga", "Ga", "Ga", "O", "O", "O", "O", "O", "O", "Ga", "Ga", "Ga", "Ga", "O", "O", "O", "O", "O", "O", "Ga", "Ga", "Ga", "Ga", "O", "O", "O", "O", "O", "O", "Ga", "Ga", "Ga", "Ga", "O", "O", "O", "O", "O", "O", "Ga", "Ga", "Ga", "Ga", "O", "O", "O", "O", "O", "O", "Ga", "Ga", "Ga", "Ga", "O", "O", "O", "O", "O", "O", "Si", "Si", "Ga", "Pt", "Pt", "Pt", "Pt", "Si", "Si", "Si", "Si", "Pt", "Pt", "Mo", "Mo", "Si", "Si", "Si", "Si", "Mo", "Mo", "Pt", "Pt", "Si", "Si"], "cartesian_positions_angstrom": [[2.598, 2.461, -14.592], [3.037, 6.083, -14.605], [0.684, 0.42, -13.887], [3.904, 4.148, -13.343], [3.384, 0.843, -12.954], [1.276, 4.237, -12.957], [5.223, 6.108, -12.746], [5.352, 2.203, -12.388], [2.119, 0.762, -11.016], [2.309, 4.755, -10.914], [0.675, 1.664, -10.905], [2.385, 6.449, -10.492], [3.758, 4.214, -10.472], [2.763, 1.543, -9.675], [1.298, 4.275, -9.632], [5.213, 6.55, -9.442], [4.578, 4.764, -8.898], [1.387, 2.578, -8.714], [4.255, 0.963, -8.674], [1.609, 6.247, -8.615], [4.81, 2.882, -8.179], [0.866, 0.771, -7.98], [3.149, 5.472, -7.804], [0.501, 5.363, -7.228], [2.186, 2.929, -7.044], [3.542, 0.704, -6.963], [4.061, 2.588, -6.28], [4.362, 6.175, -6.241], [1.983, 4.667, -6.213], [1.668, 1.053, -6.196], [3.881, 4.336, -5.518], [2.446, 6.535, -5.502], [5.505, 1.834, -5.301], [2.833, 1.828, -4.744], [1.205, 4.336, -4.512], [5.117, 6.551, -4.524], [1.357, 2.582, -3.738], [4.298, 1.05, -3.738], [4.627, 4.682, -3.738], [1.687, 6.214, -3.738], [0.873, 0.713, -2.982], [4.781, 2.919, -2.982], [3.157, 5.448, -2.76], [5.819, 5.448, -2.225], [3.536, 0.713, -2.003], [2.119, 2.919, -2.003], [4.349, 6.214, -1.246], [1.965, 4.682, -1.246], [1.635, 1.05, -1.246], [4.019, 2.582, -1.246], [3.865, 4.345, -0.489], [2.449, 6.551, -0.489], [5.49, 1.816, -0.267], [2.827, 1.816, 0.267], [1.203, 4.345, 0.489], [5.111, 6.551, 0.489], [1.357, 2.582, 1.246], [4.298, 1.05, 1.246], [4.627, 4.682, 1.246], [1.687, 6.214, 1.246], [0.873, 0.713, 2.003], [4.781, 2.919, 2.003], [3.157, 5.448, 2.225], [0.494, 5.448, 2.76], [3.536, 0.713, 2.982], [2.119, 2.919, 2.982], [4.349, 6.214, 3.738], [1.965, 4.682, 3.738], [1.635, 1.05, 3.738], [4.019, 2.582, 3.738], [3.87, 4.34, 4.503], [2.459, 6.554, 4.526], [5.496, 1.817, 4.746], [2.835, 1.829, 5.268], [1.223, 4.33, 5.509], [5.124, 6.531, 5.494], [4.333, 1.058, 6.176], [4.662, 4.652, 6.196], [1.698, 6.22, 6.25], [1.396, 2.568, 6.286], [4.806, 2.93, 7.028], [0.896, 0.718, 7.059], [3.158, 5.39, 7.233], [5.836, 5.461, 7.777], [3.509, 0.735, 7.86], [2.107, 2.939, 8.081], [4.288, 6.27, 8.513], [3.994, 2.55, 8.69], [1.641, 1.072, 8.841], [1.917, 4.716, 8.852], [3.921, 4.3, 9.564], [2.512, 6.515, 9.579], [5.402, 1.625, 9.745], [3.022, 1.643, 10.188], [5.005, 6.51, 10.337], [1.022, 4.244, 10.452], [4.88, 4.827, 10.831], [4.362, 0.906, 10.862], [2.692, 6.526, 11.609], [0.731, 0.997, 12.756], [1.365, 4.672, 12.78], [4.022, 4.721, 12.988], [3.458, 0.919, 13.146], [5.702, 6.48, 14.027], [5.447, 2.934, 14.006], [1.81, 1.083, 14.924], [2.152, 4.706, 14.948], [3.899, 6.444, 15.59], [3.625, 2.888, 15.53], [1.262, 6.495, 16.509], [0.971, 2.857, 16.53], [4.679, 4.651, 16.947], [4.316, 1.041, 16.892], [1.988, 4.666, 18.082], [1.658, 1.024, 18.084], [3.951, 6.501, 18.487], [3.615, 2.874, 18.495], [1.281, 6.512, 19.446], [0.94, 2.833, 19.456], [4.68, 4.697, 20.101], [4.481, 1.046, 20.034]]}, "structure_relaxed_in_r2scan": {"lattice_angstrom": [[5.325, 0.0, 0.0], [0.659, 7.264, 0.0], [-0.127, -2.955, 35.574]], "species": ["Si", "Si", "Pt", "Pt", "Pt", "Pt", "Si", "Si", "Si", "Si", "O", "O", "O", "O", "O", "O", "Ga", "Ga", "Ga", "Ga", "O", "O", "O", "O", "O", "O", "Ga", "Ga", "Ga", "Ga", "O", "O", "O", "O", "O", "O", "Ga", "Ga", "Ga", "Ga", "O", "O", "O", "O", "O", "O", "Ga", "Ga", "Ga", "Ga", "O", "O", "O", "O", "O", "O", "Ga", "Ga", "Ga", "Ga", "O", "O", "O", "O", "O", "O", "Ga", "Ga", "Ga", "Ga", "O", "O", "O", "O", "O", "O", "Ga", "Ga", "Ga", "Ga", "O", "O", "O", "O", "O", "O", "Ga", "Ga", "Ga", "Ga", "O", "O", "O", "O", "O", "O", "Si", "Si", "Ga", "Pt", "Pt", "Pt", "Pt", "Si", "Si", "Si", "Si", "Pt", "Pt", "Mo", "Mo", "Si", "Si", "Si", "Si", "Mo", "Mo", "Pt", "Pt", "Si", "Si"], "cartesian_positions_angstrom": [[2.464, 2.425, -14.634], [2.957, 6.032, -14.642], [0.623, 0.36, -13.841], [3.77, 4.097, -13.413], [3.316, 0.847, -12.958], [1.139, 4.252, -12.834], [5.081, 6.078, -12.706], [5.31, 2.181, -12.362], [2.077, 0.754, -11.007], [2.282, 4.763, -10.901], [0.619, 1.65, -10.834], [2.368, 6.456, -10.416], [3.704, 4.196, -10.387], [2.747, 1.533, -9.653], [1.28, 4.306, -9.553], [5.199, 6.551, -9.371], [4.58, 4.767, -8.896], [1.389, 2.577, -8.726], [4.249, 0.98, -8.679], [1.609, 6.245, -8.592], [4.811, 2.879, -8.134], [0.866, 0.769, -7.942], [3.158, 5.477, -7.74], [0.512, 5.372, -7.17], [2.18, 2.922, -7.022], [3.551, 0.716, -6.938], [4.072, 2.593, -6.291], [4.366, 6.18, -6.24], [1.995, 4.664, -6.208], [1.676, 1.059, -6.197], [3.883, 4.329, -5.488], [2.457, 6.546, -5.47], [5.506, 1.838, -5.276], [2.833, 1.826, -4.716], [1.214, 4.34, -4.49], [5.117, 6.548, -4.501], [1.357, 2.582, -3.738], [4.298, 1.05, -3.738], [4.627, 4.682, -3.738], [1.687, 6.214, -3.738], [0.873, 0.713, -2.982], [4.781, 2.919, -2.982], [3.157, 5.448, -2.76], [5.819, 5.448, -2.225], [3.536, 0.713, -2.003], [2.119, 2.919, -2.003], [4.349, 6.214, -1.246], [1.965, 4.682, -1.246], [1.635, 1.05, -1.246], [4.019, 2.582, -1.246], [3.865, 4.345, -0.489], [2.449, 6.551, -0.489], [5.49, 1.816, -0.267], [2.827, 1.816, 0.267], [1.203, 4.345, 0.489], [5.111, 6.551, 0.489], [1.357, 2.582, 1.246], [4.298, 1.05, 1.246], [4.627, 4.682, 1.246], [1.687, 6.214, 1.246], [0.873, 0.713, 2.003], [4.781, 2.919, 2.003], [3.157, 5.448, 2.225], [0.494, 5.448, 2.76], [3.536, 0.713, 2.982], [2.119, 2.919, 2.982], [4.349, 6.214, 3.738], [1.965, 4.682, 3.738], [1.635, 1.05, 3.738], [4.019, 2.582, 3.738], [3.875, 4.342, 4.474], [2.459, 6.547, 4.498], [5.491, 1.812, 4.712], [2.832, 1.826, 5.242], [1.219, 4.314, 5.481], [5.139, 6.532, 5.455], [4.342, 1.051, 6.169], [4.668, 4.642, 6.191], [1.7, 6.213, 6.252], [1.401, 2.562, 6.302], [4.795, 2.912, 7.001], [0.898, 0.718, 7.029], [3.168, 5.383, 7.16], [5.825, 5.447, 7.733], [3.51, 0.721, 7.816], [2.085, 2.936, 8.068], [4.255, 6.257, 8.489], [3.974, 2.527, 8.688], [1.613, 1.046, 8.87], [1.889, 4.706, 8.873], [3.895, 4.286, 9.534], [2.506, 6.48, 9.488], [5.373, 1.597, 9.738], [3.006, 1.617, 10.138], [4.986, 6.486, 10.288], [0.989, 4.241, 10.445], [4.841, 4.819, 10.825], [4.328, 0.863, 10.87], [2.726, 6.523, 11.703], [0.727, 0.999, 12.715], [1.376, 4.638, 12.773], [4.025, 4.643, 12.982], [3.437, 0.979, 13.102], [5.669, 6.482, 13.923], [5.486, 2.907, 14.022], [1.846, 1.203, 14.92], [2.193, 4.775, 14.941], [3.928, 6.559, 15.531], [3.636, 2.961, 15.506], [1.289, 6.586, 16.463], [0.965, 2.919, 16.528], [4.686, 4.745, 16.877], [4.321, 1.122, 16.851], [2.003, 4.751, 18.02], [1.645, 1.112, 18.111], [3.942, 6.582, 18.431], [3.635, 2.959, 18.444], [1.256, 6.553, 19.387], [0.959, 2.965, 19.43], [4.745, 4.802, 20.054], [4.598, 1.169, 19.993]]}}], "notes_on_the_results": {"notes": ["in cell 1 the two interfaces together hold much more O than the semiconductor's formula gives, as the search could add and remove atoms; a real contact with less O to draw on could have another barrier", "at electron barriers under 0.27 eV the Fermi level is inside r²SCAN's own conduction band, whose electrons may hold the barrier up", "a negative interface energy may mean that the two crystals gain by reacting, or may come from where a free chemical potential was put in its range. The barrier is that of the arrangements found, and another search could give a different one", "the search could add or remove atoms at the chemical potentials given, as if from a reservoir, and the interface energy includes what that gained; had the two crystals been their only source, with pure elements left over, the same cells would give 1.17 J/m², or less if those elements reacted in turn"]}, "run_times": ["structure search with the learned potential PET-MAD (121 atoms): 800 s on 16 vCPUs (AMD EPYC).", "r²SCAN relaxation in our DFT code (121 atoms): 389 s on 16 vCPUs (AMD EPYC).", "r²SCAN single point in our DFT code (121 atoms): 278 s on 16 vCPUs (AMD EPYC)."]}